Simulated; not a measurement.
{"formula": "TlV2WO8", "space_group": "C2/m", "property": "relaxed structure and formation energy", "method": {"name": "r²SCAN+U (U = 1 eV on V and 3 eV on W)", "program": "dft", "known_error": "On oxides and halides with a U in our tests, it missed measured formation enthalpies by 0.03 eV per atom and volumes by 1% on average. Its competing phases and elements may have used any of our builds. Put on one zero, their energies agreed within 0.13 meV per atom in nine of ten, but about one magnetic run in fifty ended in another state."}, "notes": ["A learned potential took the relaxation's first steps, and DFT finished it. No distortion of lower symmetry was looked for, except any that an order of spins or orbitals brings, so the crystal may be unstable against one.", "The values with spin–orbit coupling rest on a further run, with no atom moved and the spins started along c. All the others leave it out.", "The hull is built from a list of measured and predicted phases of these elements, in the same method. Most of those were relaxed by a learned potential and then loosely by DFT, which in a few left the potential's cell as it was.", "The energies of the metals with a U, and of O₂, F₂ and Cl₂, each have a shift that is fitted to measured formation enthalpies.", "The states at the Fermi level are averaged over about 0.1 eV.", "A label such as O1 counts that element's sites, in the structure's order.", "The formation energy is relative to hcp Tl, V's fitted energy, W's fitted energy and O₂'s fitted energy.", "Our list of phases has no other structure of this formula, so none was compared.", "The formation energy isn't corrected for spin–orbit coupling.", "The magnetic orders were compared without spin–orbit coupling, which is strong on W, and can change which is lowest.", "r²SCAN+U can choose the wrong magnetic order, or give one to a crystal that really has none.", "A U can give moments to a compound with one d electron that really has none, as it does the metal SrVO₃, and VO₂, whose ions really pair.", "With a U, an order of the d orbitals can distort a crystal far more than it really does."], "caution": "Some of these results are doubtful; see the notes after them.", "structure": {"cell": {"a": 9.257, "b": 5.609, "c": 7.838, "beta": 92.25}, "sites": [["Tl", "2a", 0, 0, 0], ["V", "4i", 0.3556, 0, 0.7147], ["W", "2c", 0, 0, 0.5], ["O", "4i", 0.1981, 0, 0.5877], ["O", "4i", 0.3197, 0, 0.9146], ["O", "8j", 0.0459, 0.2394, 0.3335]], "relaxed_in": "r²SCAN+U (U = 1 eV on V and 3 eV on W)", "before_relaxation": {"source": "a calculated one from the Alexandria database", "space_group": "P-3m1", "cell": {"a": 5.655, "c": 7.842}, "sites": [["Tl", "1a", 0, 0, 0], ["V", "2d", "1/3", "2/3", 0.2753], ["W", "1b", 0, 0, 0.5], ["O", "2d", "1/3", "2/3", 0.0647], ["O", "6i", 0.1617, 0.8383, 0.3522]]}}, "values": {"formation_energy_eV_per_atom": -2.134, "energy_above_hull_meV_per_atom": 53, "band_gap_eV": 0.0, "states_at_fermi_level_per_eV_per_atom": 0.08, "unenhanced_sommerfeld_coefficient_mJ_per_K2_per_mol_of_atoms": 0.18, "density_g_per_cm3": 5.05, "volume_Å3_per_atom": 16.94, "magnetic_order": "ferromagnetic", "kind_of_order_is_decided_in_this_method": false, "net_moment_μB_per_formula_unit": 1.0, "band_gap_with_spin_orbit_eV": 0.0, "states_at_fermi_level_with_spin_orbit_per_eV_per_atom": 0.08, "dimensions_of_bonding": 3, "is_polar": false, "nearest_neighbours_Å": {"V–O": 1.61, "W–O": 1.93, "Tl–O": 2.95}, "neighbours": {"Tl": "10 O (4 at 2.95, 2 at 3.06 and 4 at 3.32 Å) [2 more O at 3.78 Å]", "V": "4 O (1 at 1.61, 1 at 1.73 and 2 at 1.77 Å) [VO₄ tetrahedron]", "W": "6 O at 1.93 Å [WO₆ octahedron]", "O1": "1 V at 1.73 Å and 1 W at 1.93 Å (V–O–W 166°)", "O2": "1 V at 1.61 Å and 3 Tl (1 at 3.06 and 2 at 3.32 Å)", "O3": "1 V at 1.77 Å, 1 W at 1.93 Å (V–O–W 148°) and 1 Tl at 2.95 Å"}, "shortest_distances_of_other_pairs_Å": {"V–W": 3.56, "Tl–V": 3.8, "Tl–W": 3.92}, "lowest_mixture_of_other_formulas": [{"formula": "Tl2V3O8", "space_group": "P4bm", "share_of_atoms": 0.542, "formation_energy_eV_per_atom": -2.115, "structure_is_from": "the Materials Project"}, {"formula": "WO3", "space_group": "Pbcn", "share_of_atoms": 0.333, "formation_energy_eV_per_atom": -2.2, "structure_is_from": "the Materials Project"}, {"formula": "VO2", "space_group": "P2_1/c", "share_of_atoms": 0.125, "formation_energy_eV_per_atom": -2.465, "structure_is_from": "our own calculations"}], "energy_above_that_mixture_meV_per_atom": 53}, "notes_on_the_results": {"notes": ["The crystal's relaxation moved far from the starting structure.", "The crystal's relaxation began in space group P-3m1 with 12 atoms in the primitive cell, and didn't keep that symmetry.", "Through its 10 O, Tl shares edges with 6 Tl, 4 V and 2 W, and corners with 2 V. Through its 4 O, V shares edges with 2 Tl, and corners with 1 Tl and 3 W. Through its 6 O, W shares edges with 2 Tl, and corners with 6 V.", "The magnetic order is undecided, since the lowest states are too close to rank with confidence.", "The gap depends on the order: in r²SCAN+U and on the same k-points, another state, with opposed spins and no net moment, has a gap of 0.65 eV.", "Occupations of the d shells' natural orbitals, out of 1 for each spin, with U = 1 eV on V and 3 eV on W: V, majority 0.38, 0.37 × 2, 0.33, 0.32 and minority 0.36, 0.32 × 2, 0.25, 0.24; W, majority 0.70, 0.42, 0.37, 0.36, 0.30 and minority 0.36 × 2, 0.27, 0.26, 0.23.", "The electrons with a U may settle in several states, and this is the lowest that a search found in this cell. The orbitals with a U have less symmetry than the starting structure, and the atoms were free to follow.", "Its Fermi level lies about 0.7 eV above a gap of about 1.9 eV, with 1 electron between them for every 12 atoms.", "The crystal comes out as a metal with its U, which suits insulators: a U favours moments, and an order of charges or orbitals that would open a gap can be missed."]}, "run_times": {"relaxation_and_ground_state": ["The learned potential PET-OMat, first guess at the structure, which DFT may not use (12 atoms): 8 s on 4 vCPUs (AMD EPYC).", "r²SCAN+U single point, 2 runs (12 atoms, 48 k-points, spin-polarised): 16 s to 3.0 min each on 4 vCPUs (Intel Xeon).", "r²SCAN+U search for the lowest filling of the orbitals, 3 runs (12 atoms, 18 k-points, spin-polarised, light settings): 7 s to 1.8 min each on 4 vCPUs, summing to 3.4 min.", "r²SCAN+U single point, 14 runs (12 atoms): from 5 s (96 k-points, light settings) to 18 s (48 k-points, spin-polarised) on 4 vCPUs, summing to 2.2 min.", "r²SCAN+U single point, 12 runs (spin-polarised, light settings): from 6 s (24 atoms, 48 k-points) to 27 s (24 atoms, 64 k-points) on 16 vCPUs, summing to 2.3 min.", "r²SCAN+U relaxation, 9 runs (spin-polarised): from 14 s (12 atoms, 96 k-points, 9 steps) to 3.0 min (12 atoms, 240 k-points, 12 steps) on 16 vCPUs, summing to 8.9 min.", "r²SCAN+U single point with band energies, 2 runs (12 atoms, 500 k-points, spin-polarised): 12 s (bands at 36 k-points) and 18 s (bands at 297 k-points) on 16 vCPUs (AMD EPYC).", "r²SCAN+U single point with density of states (12 atoms, 108 k-points, 864-point k-mesh for the density of states, spin-polarised): 9 s on 16 vCPUs (AMD EPYC).", "r²SCAN+U+SOC single point with density of states (12 atoms, 108 k-points, 864-point k-mesh for the density of states): 31 s on 16 vCPUs (AMD EPYC).", "Together these used 3.9 vCPU-hours."]}}